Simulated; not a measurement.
{"formula": "Cu2HgSnS4", "space_group": "I-42m", "property": "point defect", "of": {"defect": "Cu vacancy"}, "method": {"name": "r²SCAN supercell at one k-point, searched from several starting structures in PBEsol, corrected for its size, and set against HSE06's band edges", "program": "VASP 6.6.1, with our DFT code for the band edges and the permittivity, and pydefect 0.10.1 for the correction", "known_error": "This sort of defect wasn't checked systematically, but donors' levels deeper than 0.1 eV were 0.4 eV from measured ones on average, and anion vacancies' 0.6 eV; formation energies were 0.5 eV off for Schottky and Frenkel pairs, nearly all in halides, and a like calculation of neutral oxygen vacancies was 0.8 eV off; those tests had no host whose gap r²SCAN closes."}, "notes": ["The remaining notes are on the crystal's structure and ground state.", "r²SCAN puts Cu's and Ag's filled d levels too high, so such a compound's gap is typically 0.6 to 1.1 eV too narrow, and can close."], "caution": "Some of these results are doubtful; see the notes after them.", "structure": {"cell": {"a": 5.587, "c": 10.934}, "sites": [["Cu", "4d", 0, 0.5, 0.25], ["Hg", "2a", 0, 0, 0], ["Sn", "2b", 0, 0, 0.5], ["S", "8i", 0.2399, 0.2399, 0.3588]], "relaxed_in": "r²SCAN", "starting_structure": "a calculated one from the Materials Project"}, "values": {"host_band_gap_eV": 0.69, "stable_charges": [0, -1], "transition_levels": [{"charges": "0/-1", "above_valence_band_eV": 0.03, "below_conduction_band_eV": 0.66, "kind": "shallow acceptor"}], "formation_energy_with_fermi_level_at_valence_band_top_eV": {"0": 0.86, "-1": 0.9}, "formation_energy_with_fermi_level_in_mid_gap_eV": 0.55, "growth_for_these_energies": {"favours_the_defect": "most", "chemical_potentials_from_elements_at_0_K_eV": {"Cu": -0.35}, "in_equilibrium_with": ["the phases into which the crystal would decompose, in its place", "solid HgS from the Materials Project", "solid SnS₂ from the Materials Project", "solid Cu₃SnS₄ from Alexandria"]}}, "ground_state": {"method": "r²SCAN", "program": "our DFT code", "energy_above_hull_meV_per_atom": 6, "magnetic_order": "none"}, "notes_on_the_results": {"notes": ["Charges from +1 to −1 were calculated, in a supercell of 48 atoms whose images lie 10.4 Å apart. There, at one mean-value k-point, away from Γ, VASP relaxed six defect structures with PBEsol, and then, with r²SCAN, the best at each charge that the defect held. A relaxation stops, often at its first step in the second functional, once it is predicted to gain under 4 meV more in the first or 8 meV in the second, and that gain is counted. One that runs out of steps may have up to 50 meV left. The size correction (after Kumagai and Oba) uses a static permittivity of 18.3 to 18.4 by axis, from our DFT code's perturbation theory with r²SCAN. That functional gives this crystal next to no gap, so the permittivity is a rough one, from a coarse k-mesh that avoids the points of high symmetry.", "Aligned by the mean electrostatic potential, HSE06's valence-band top lies 0.58 eV below r²SCAN's, and its conduction-band bottom 0.11 eV above r²SCAN's, whose gap is 0.00 eV with the supercell's settings. Since its bands meet or nearly do, r²SCAN's edges needn't be the same states as HSE06's, so whatever rests on them is rough. Spin–orbit coupling is left out, and may narrow that gap by up to a few tenths of an eV. Unless it is said below, a deep level stays put while those edges move, so its depth changes by that edge's shift.", "The level (0/−1) is shallow: no deeper state of its hole was found by a search that began in PBEsol, and a hydrogen-like model with a calculated band mass of 0.85 free-electron masses binds it by roughly 0.034 eV.", "At a charge of −1, its 4 nearest S (at first 2.31 Å away) move by under 0.05 Å on average.", "These energies put the crystal 6 meV per atom above its competing phases of other formulas, which is within the functional's error, so it is taken as level with them, which narrows the chemical potentials' range or fixes them.", "With so narrow a gap in r²SCAN the bands are far from parabolic, so the band mass is rough, and so is a shallow level's depth."]}, "run_times": {"this_property": ["Our DFT code, r²SCAN single point (8 atoms, 75 k-points): 6 s on 4 vCPUs (AMD EPYC).", "Our DFT code, HSE06 single point with band energies, 2 runs (8 atoms, 5×5×5 k-mesh): 45 s (bands at 1 k-point) and 64 s (bands at 3 k-points) on 16 vCPUs (AMD EPYC).", "Our DFT code, HSE06 single point (8 atoms, 5×5×5 k-mesh): 38 s on 16 vCPUs (AMD EPYC).", "Our DFT code, r²SCAN single point with band energies (8 atoms, 147 k-points, bands at 4 k-points): 13 s on 4 vCPUs (Intel Xeon).", "Our DFT code, r²SCAN DFPT permittivity and Born charges with their ground state (8 atoms, 75 k-points): 9.5 min on 4 vCPUs (AMD EPYC).", "Our DFT code, r²SCAN DFPT Γ-point phonons with their ground state (8 atoms, 75 k-points): 7.8 min on 16 vCPUs (AMD EPYC).", "pydefect, finite-size charge corrections, 5 runs: 2 to 3 s each on 4 vCPUs (AMD EPYC), summing to 12 s.", "Its runs, timed or not, include those on the perfect crystal, and any on an element, but not those behind its hull of competing phases."]}}